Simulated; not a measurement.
{"formula": "KNa2BN2", "space_group": "I4/mmm", "property": "Bader charges", "method": {"name": "r²SCAN, with Bader's analysis of the density", "program": "our DFT code", "known_error": "In our tests on over 100 crystals, our DFT code's and VASP's mean charges of an element differed by 0.01 e in the median, and by about 0.3 e at most, in perchlorates, where our DFT code's match a calculation with all the electrons."}, "notes": ["A Bader charge is not an oxidation state: in a salt it's usually smaller, and in an alloy it also counts how the atoms share the space.", "Our own script averages the atoms' charges, and gives any maximum of the density on a bond between two like atoms of a non-metal or metalloid to those atoms.", "The remaining notes are on the crystal's structure and ground state.", "The gap in r²SCAN is typically 20 to 30% too narrow, by our tests."], "structure": {"cell": {"a": 4.206, "c": 10.272}, "sites": [["K", "2a", 0, 0, 0], ["Na", "4d", 0, 0.5, 0.25], ["B", "2b", 0, 0, 0.5], ["N", "4e", 0, 0, 0.3691]], "relaxed_in": "r²SCAN", "starting_structure": "a calculated one from the Materials Project"}, "values": {"mean_charges_e": {"K": 0.79, "Na": 0.83, "B": 2.08, "N": -2.26}, "mean_basin_volumes_Å3": {"K": 20.5, "Na": 9.0, "B": 3.4, "N": 24.5}}, "ground_state": {"method": "r²SCAN", "program": "our DFT code", "energy_above_hull_meV_per_atom": 0, "magnetic_order": "none"}, "run_times": {"this_property": ["Our DFT code, r²SCAN single point with Bader charges (6 atoms, 400 k-points): 5 s on 4 vCPUs (AMD EPYC)."]}}